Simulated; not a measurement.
{"formula": "NbMo2", "space_group": "I4/mmm", "property": "Bader charges", "method": {"name": "r²SCAN, with Bader's analysis of the density", "program": "our DFT code", "known_error": "In our tests on over 100 crystals, our DFT code's and VASP's mean charges of an element differed by 0.01 e in the median, and by about 0.3 e at most, in perchlorates, where our DFT code's match a calculation with all the electrons."}, "notes": ["A Bader charge is not an oxidation state: in a salt it's usually smaller, and in an alloy it also counts how the atoms share the space.", "Our own script averages the atoms' charges, and gives any maximum of the density on a bond between two like atoms of a non-metal or metalloid to those atoms.", "Electrons between the atoms, as in an electride, count as an atom's unless the density has a maximum there."], "values": {"mean_charges_e": {"Nb": 0.61, "Mo": -0.31}, "mean_basin_volumes_Å3": {"Nb": 14.9, "Mo": 17.1}}, "structure": {"cell": {"a": 3.193, "c": 9.633}, "sites": [["Nb", "2a", 0, 0, 0], ["Mo", "4e", 0, 0, 0.3293]], "relaxed_in": "r²SCAN", "starting_structure": "a calculated one from the Open Quantum Materials Database"}, "ground_state": {"method": "r²SCAN", "program": "our DFT code", "energy_above_hull_meV_per_atom": 0, "magnetic_order": "none"}, "run_times": {"this_property": ["Our DFT code, r²SCAN single point with Bader charges (3 atoms, 4,608 k-points): 17 s on 4 vCPUs (AMD EPYC)."]}}